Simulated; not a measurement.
{"formula": "SrIrO3", "space_group": "R-3c", "property": "electric field gradients and quadrupole couplings", "method": {"name": "r²SCAN", "program": "dft", "known_error": "These runs use the DFT code's usual PAW data, as the ground state did."}, "notes": ["The gradients are for atoms at rest. Vzz is the tensor's principal value of largest size. A coupling is the size of eQVzz/h, for the isotope's tabulated quadrupole moment Q (Stone, IAEA, INDC(NDS)-0833, 2021).", "Spin–orbit coupling is left out, which can move the gradients at and beside Ir. In our tests it moved some heavy elements' by next to nothing, and Bi's in Bi₂Se₃ by over half.", "The gradients are those of the magnetic state, whose order, uneven filling of the orbitals or slight distortion can give a site a gradient or an asymmetry that the structure's symmetry forbids. Where it makes a site's atoms differ, the largest is given. An NQR line leaves out the hyperfine field of that order, which would split it.", "The gradient at Ir depends on how its open d shell is filled, which spin–orbit coupling, left out here, can change. In our tests on four salts of Fe with nearly degenerate d orbitals, the splittings were mostly 1.6 to 3 times too large.", "The remaining notes are on the crystal's structure and ground state.", "Without a U, r²SCAN can turn an insulating oxide or halide with moments into a metal.", "The magnetic orders were compared without spin–orbit coupling, which is strong on Ir, and can change which is lowest.", "r²SCAN can give a metal moments that are too large, or that the real one lacks, and can choose the wrong order."], "caution": "Some of these results are doubtful; see the notes after them.", "values": {"sites": {"Sr": {"Vzz_1e21_V_per_m2": 5.28, "asymmetry": 0.04, "isotope": "87Sr", "quadrupole_coupling_size_MHz": 39.0, "highest_NQR_line_MHz": 6.49}, "Ir": {"Vzz_1e21_V_per_m2": 6.93, "asymmetry": 0.03, "Vzz_axis": "along c", "isotope": "191Ir", "quadrupole_coupling_size_MHz": 137, "highest_NQR_line_MHz": 68.4}, "O": {"Vzz_1e21_V_per_m2": 13.3, "asymmetry": 0.09, "isotope": "17O", "quadrupole_coupling_size_MHz": 8.21, "highest_NQR_line_MHz": 2.46}}}, "structure": {"cell": {"a": 5.671, "c": 13.229}, "sites": [["Sr", "6a", 0, 0, 0.25], ["Ir", "6b", 0, 0, 0], ["O", "18e", 0.4273, 0, 0.25]], "relaxed_in": "r²SCAN", "starting_structure": "a calculated one from the Alexandria database"}, "ground_state": {"method": "r²SCAN", "program": "dft", "energy_above_hull_meV_per_atom": 57, "magnetic_order": "ferromagnetic"}, "notes_on_the_results": {"notes": ["Among the atoms of Ir, Vzz lies along 2 different directions.", "By Löwdin's projections in the DFT code, Ir's d orbitals hold 7.04 electrons, and dxy + dx²−y² − (dxz + dyz)/2 − dz² is 0.00, with z along the axis of Vzz. These counts move charge from anions to cations, so they compare only between sites with like neighbours, and to about 0.03 electron. A positive imbalance makes Vzz more positive, but uneven p orbitals, which aren't counted, often outweigh it.", "The gradient at Ir is less sure than the known error says.", "At Sr and O, a coarser mesh of k-points may change the gradient by up to a quarter, or by 0.04 × 10²¹ V/m² where it is small.", "The remaining notes are on the crystal's structure and ground state.", "The crystal's relaxation began in space group I4/mcm with 10 atoms in the primitive cell, and didn't keep that symmetry.", "The crystal lies 57 meV per atom above another structure of this formula, one built by analogy with a form of CaIrO₃, in space group Cmcm.", "Another structure of this formula, one from the Materials Project in space group C2/c, lies 21 meV per atom below the crystal."]}, "run_times": {"this_property": ["r²SCAN single point with electric field gradients (20 atoms, 768 k-points, spin-polarised): 2.5 min on 16 vCPUs (Intel Xeon).", "r²SCAN single point with electric field gradients on a coarser k-mesh as a check (20 atoms, 405 k-points, spin-polarised): 66 s on 16 vCPUs (Intel Xeon).", "r²SCAN single point (20 atoms, 512 k-points, spin-polarised): 63 s on 16 vCPUs (AMD EPYC).", "Together these used 74 vCPU-minutes."]}}